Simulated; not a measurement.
{"formula": "CsRuTeO6", "space_group": "Imma", "property": "band gap", "method": {"name": "HSE06, without phonons or spin–orbit coupling", "program": "dft", "known_error": "In our one test on a magnet of a 4d or 5d metal HSE06's gap was about 2 eV wider than the measured one, and in 44 magnetic insulators of 3d metals it missed by 0.7 eV on average."}, "notes": ["Whether the gap is direct is judged in the zone of the magnetic cell, which is twice as large as the crystal's primitive cell and folds its bands.", "Spin–orbit coupling, which is left out, may change this gap.", "The remaining notes are on the crystal's structure and ground state.", "The magnetic orders were compared without spin–orbit coupling, which is strong on Ru, and can change which is lowest.", "r²SCAN can choose the wrong magnetic order, or give one to a crystal that really has none."], "values": {"band_gap_eV": 2.09, "gap_type": "indirect", "least_direct_gap_eV": 2.18, "band_gap_with_spin_orbit_eV": null}, "structure": {"cell": {"a": 7.169, "b": 7.221, "c": 10.174}, "sites": [["Cs", "4e", 0, 0.25, 0.6182], ["Ru", "4c", 0.25, 0.25, 0.25], ["Te", "4a", 0, 0, 0], ["O", "4e", 0, 0.25, 0.3056], ["O", "4e", 0, 0.25, 0.9272], ["O", "16j", 0.1962, 0.0555, 0.1214]], "relaxed_in": "r²SCAN", "starting_structure": "a guess, made by putting other elements into another crystal's structure, and relaxing or resizing it with learned potentials"}, "ground_state": {"method": "r²SCAN", "program": "dft", "energy_above_hull_meV_per_atom": 0, "band_gap_eV": 0.93, "band_gap_with_spin_orbit_eV": 0.92, "magnetic_order": "antiferromagnetic"}, "notes_on_the_results": {"notes": ["HSE06 with spin–orbit coupling isn't set up here for magnets. The change that the coupling makes in r²SCAN would leave a gap of 2.08 eV, but what it does to this partly filled shell there needn't hold in HSE06."]}, "run_times": {"this_property": ["HSE06 single point with band energies (36 atoms, 18 k-points, bands at 8 k-points, spin-polarised): 67 s on 32 vCPUs (AMD EPYC)."]}}